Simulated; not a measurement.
{"formula": "Cu3RuF8", "space_group": "C2", "property": "magnetic moments under pressure", "method": {"name": "r²SCAN, from cells of slightly less and more volume with the shape and atoms relaxed, at 0 K", "program": "dft", "known_error": "In our tests of r²SCAN on three strongly magnetic metals, the net moment's fall with pressure was within 12% of the measured one in two of them, but three times too small in YFe₂, and in 29 crystals whose d ln m/d ln V was 1 or more, another meta-GGA found no magnetic order in half, and typically differed by a factor of two in the rest."}, "notes": ["The remaining notes are on the crystal's structure and ground state.", "Without a U, r²SCAN can turn an insulating oxide or halide with moments into a metal.", "r²SCAN can give a metal moments that are too large, or that the real one lacks, and can choose the wrong order."], "caution": "Some of these results are doubtful; see the notes after them.", "structure": {"cell": {"a": 5.305, "b": 9.711, "c": 6.181, "beta": 93.84}, "sites": [["Cu", "2a", 0, 0, 0], ["Cu", "4c", 0.2375, 0.253, 0.763], ["Ru", "2b", 0, 0.991, 0.5], ["F", "2a", 0, 0.1986, 0], ["F", "2a", 0, 0.7979, 0], ["F", "2b", 0, 0.1967, 0.5], ["F", "2b", 0, 0.7875, 0.5], ["F", "4c", 0.228, 0.4766, 0.6983], ["F", "4c", 0.2301, 0.0025, 0.7729]], "relaxed_in": "r²SCAN", "starting_structure": "a calculated one from the Alexandria database"}, "values": {"log_moment_slope_with_log_volume": 0.01, "hydrostatic_bulk_modulus_GPa": 47.4}, "ground_state": {"method": "r²SCAN", "program": "dft", "energy_above_hull_meV_per_atom": 133, "magnetic_order": "ferromagnetic", "kind_of_order_is_decided_in_this_method": false}, "notes_on_the_results": {"notes": ["With 2% less and more volume (steps of 0.02 in ln V), and the shape and atoms relaxed, in the same magnetic order, the pressure changes by +1.00 and −0.90 GPa, which is a bulk modulus of 47.4 GPa. Each 1% of volume changes a by 0.40%, b by 0.45% and c by 0.17%, and the angles too.", "The integral of the spin density's size, which is 0.26 μB per atom, changes by −0.01% when squeezed and by +0.02% when stretched, so d ln m/d ln V is 0.01. The net moment doesn't change.", "Its elastic constants didn't settle whether the structure is mechanically stable, and these results are for it with its symmetry kept.", "The remaining notes are on the crystal's structure and ground state.", "The crystal's relaxation began in space group C222 with 12 atoms in the primitive cell, and didn't keep that symmetry.", "The magnetic order is undecided, since the lowest states are too close to rank with confidence.", "The ground state leaves out spin–orbit coupling, which is strong on Ru, and can change or remove the moments, and with them the order and any gap."]}, "run_times": {"this_property": ["r²SCAN relaxation in a fixed cell, 9 runs (24 atoms, 288 k-points, spin-polarised): from 2.3 min (2 steps) to 8.9 min (5 steps) on 16 vCPUs, summing to 44 min."]}}